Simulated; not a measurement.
{"formula": "BaZrS3", "space_group": "P6_3/mmc", "property": "relaxed structure and formation energy", "method": {"name": "r²SCAN+rVV10", "program": "dft"}, "notes": ["A learned potential took the relaxation's first steps, and DFT finished it. No distortion of lower symmetry was looked for, except any that an order of spins or orbitals brings, so the crystal may be unstable against one.", "The hull is built from a list of measured and predicted phases of these elements, in the same method. Most of those were relaxed by a learned potential and then loosely by DFT, which in a few left the potential's cell as it was.", "In our tests the cohesive energies of 22 transition metals missed by 0.4 eV per atom on average, and a compound carries its elements' errors in proportion.", "The formation energy is relative to bcc Ba, ω-Zr (lower in r²SCAN+rVV10 than its usual form) and orthorhombic S₈."], "caution": "Some of these results are doubtful; see the notes after them.", "values": {"formation_energy_eV_per_atom": -2.082, "energy_above_hull_meV_per_atom": 81, "cohesive_energy_eV_per_atom": 5.57, "band_gap_eV": 0.18, "gap_is_direct": true, "least_direct_gap_eV": 0.18, "density_g_per_cm3": 4.26, "volume_Å3_per_atom": 25.31, "magnetic_order": "none", "dimensions_of_bonding": 3, "is_polar": false, "nearest_neighbours_Å": {"Zr–S": 2.55, "Ba–S": 3.43}, "neighbours": {"Ba": "12 S (6 at 3.43 and 6 at 3.66 Å) [BaS₁₂ anticuboctahedron]", "Zr": "6 S at 2.55 Å and 2 Zr at 3.11 Å [ZrS₆ octahedron, angles 87 to 93°]", "S": "2 Zr at 2.55 Å (75° apart) and 4 Ba (2 at 3.43 and 2 at 3.66 Å)"}, "lowest_mixture_of_other_formulas": [{"formula": "Ba3Zr2S7", "space_group": "P4_2/mnm", "share_of_atoms": 0.8, "formation_energy_eV_per_atom": -2.214, "structure_is_from": "the Materials Project"}, {"formula": "ZrS2", "space_group": "P-3m1", "share_of_atoms": 0.2, "formation_energy_eV_per_atom": -1.796, "structure_is_from": "the Materials Project"}], "energy_above_that_mixture_meV_per_atom": 48}, "measured": ["Measured on BaZrS3 (perovskite, Pnma): band gap 1.73 eV (direct, UV-Vis and photoluminescence).", "Measured on BaZrS3 (Pnma): band gap 1.88 eV (powder, diffuse reflectance).", "Measured on BaZrS3 (Pnma): band gap 1.92 eV (single crystal, 295 K, band-to-band photoluminescence).", "Measured on BaZrS3 (Pnma): band gap 1.94 eV (powder)."], "structure": {"cell": {"a": 6.858, "c": 6.214}, "sites": [["Ba", "2c", "1/3", "2/3", 0.25], ["Zr", "2a", 0, 0, 0], ["S", "6h", 0.8295, 0.659, 0.25]], "relaxed_in": "r²SCAN+rVV10", "before_relaxation": {"source": "a guess, made by putting other elements into another crystal's structure, and relaxing or resizing it with learned potentials", "space_group": "P6_3/mmc", "cell": {"a": 6.924, "c": 6.202}, "sites": [["Ba", "2c", "1/3", "2/3", 0.25], ["Zr", "2a", 0, 0, 0], ["S", "6h", 0.8302, 0.6604, 0.25]]}}, "notes_on_the_results": {"notes": ["With a gap as narrow as this crystal's, r²SCAN+rVV10 can put the wrong valley lowest, as it does in Ge.", "Through its 12 S, Ba shares faces with 8 Ba and 6 Zr, and corners with 6 Ba and 6 Zr. Through its 6 S, Zr shares faces with 6 Ba and 2 Zr, and corners with 6 Ba.", "The crystal lies 81 meV per atom above another structure of this formula, one from the Materials Project in space group Pnma. That structure has a formation energy of −2.162 eV per atom and 24.9 Å³ per atom, and is listed with 20 atoms in its primitive cell. On its own mesh of k-points, that structure's gap is 1.3 eV in r²SCAN+rVV10. The Materials Project or the COD lists a sample in that space group.", "The relaxed crystal is itself among the listed phases, one built by analogy with a form of BaTiS₃.", "No moments survive from a start with parallel spins.", "The band gap is direct, at Γ.", "In r²SCAN+rVV10, a gap as narrow as this crystal's is often half the real one, or less."], "on_the_method": {"known_error": "On compounds with a large volume per atom in our tests, it missed measured formation enthalpies by 0.06 eV per atom and volumes by 1.7% on average. Its competing phases and elements may have used any of our builds. Put on one zero, their energies agreed within 0.13 meV per atom in nine of ten, but about one magnetic run in fifty ended in another state."}}, "run_times": {"relaxation_and_ground_state": ["The learned potential PET-MAD, first guess at the structure, which DFT may not use (10 atoms): 8 s on 4 vCPUs (Intel Xeon).", "r²SCAN+rVV10 single point, 4 runs (10 atoms): from 10 s (4×4×4 k-mesh, spin-polarised) to 19 s (6×6×6 k-mesh) on 4 vCPUs, summing to 53 s.", "r²SCAN+rVV10 relaxation (10 atoms, 5×5×5 k-mesh, 5 steps): 11 s on 16 vCPUs (Intel Xeon).", "r²SCAN+rVV10 single point with band energies (10 atoms, 5×5×5 k-mesh, bands at 68 k-points): 6 s on 16 vCPUs (Intel Xeon).", "r²SCAN+rVV10 single point with band energies (10 atoms, 5×5×5 k-mesh, bands at 3 k-points): 12 s on 4 vCPUs (Intel Xeon).", "Together these used 9.4 vCPU-minutes."]}}